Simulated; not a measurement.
{"material": "amorphous In₅Se₉₅", "nominal_atomic_percent": {"In": 5.0, "Se": 95.0}, "how_its_cells_were_made": "A learned potential (a NEP) cooled 6 melts of about 99 atoms (starting temperature 1200 K) at 0.7 K/ps, under 0.3 GPa, and another, PET-MAD, annealed them. VASP, in r²SCAN+rVV10 without spin, then relaxed each glass's atoms and volume at 0 K. The melts were cooled under a load, which was chosen to bring six trial glasses near their measured densities. So fast a quench leaves more disorder than a real glass has, and the composition may really crystallise or unmix.", "cell": "Number 1 of 6. One cell's values scatter about the glass's.", "atoms_in_the_cell": {"In": 4, "Se": 93}, "structure": {"method": "A learned potential's quench, last relaxed in r²SCAN+rVV10 by our DFT code.", "cubic_cell_side_angstrom": 14.552, "positions_angstrom": {"In": [[13.45, 8.42, 12.14], [10.26, 7.29, 13.18], [11.26, 10.5, 1.05], [10.77, 7.14, 9.26]], "Se": [[1.95, 12.52, 9.08], [4.17, 5.36, 10.39], [6.46, 12.57, 0.2], [13.16, 13.03, 12.55], [13.87, 10.71, 3.92], [1.64, 6.26, 6.55], [9.2, 9.78, 2.52], [14.05, 2.71, 8.47], [12.74, 3.48, 4.68], [7.91, 3.57, 14.43], [0.17, 6.57, 4.76], [7.46, 7.2, 0.51], [8.09, 10.9, 11.41], [0.24, 1.75, 11.58], [4.13, 0.4, 13.82], [14.55, 13.8, 9.07], [13.03, 12.93, 3.67], [3.8, 4.07, 8.49], [14.28, 4.53, 0.0], [7.74, 7.13, 12.69], [5.77, 10.75, 11.45], [8.58, 10.64, 6.63], [3.08, 9.64, 7.17], [7.6, 8.58, 7.12], [13.66, 9.75, 1.82], [3.28, 14.43, 8.44], [0.58, 5.05, 12.39], [7.63, 1.83, 8.74], [13.51, 9.44, 8.56], [2.22, 4.7, 2.81], [1.09, 2.57, 2.77], [1.77, 12.24, 13.29], [10.91, 13.08, 0.85], [4.29, 9.26, 14.07], [14.24, 10.38, 10.57], [10.45, 2.92, 2.48], [7.09, 14.36, 11.55], [6.81, 2.67, 6.69], [2.56, 2.22, 13.79], [13.21, 6.49, 0.83], [2.84, 11.87, 1.73], [13.9, 13.72, 6.8], [11.98, 6.33, 11.45], [11.9, 5.49, 7.58], [5.36, 4.03, 11.97], [7.81, 7.32, 5.14], [11.46, 3.18, 13.5], [14.14, 13.63, 1.73], [6.67, 11.65, 5.61], [11.3, 9.71, 13.09], [5.72, 4.67, 7.23], [6.46, 13.73, 6.6], [3.53, 11.3, 3.98], [10.19, 0.57, 4.94], [3.15, 7.94, 2.94], [14.15, 0.46, 13.42], [3.53, 7.39, 0.66], [5.78, 3.75, 3.37], [13.94, 5.04, 8.66], [9.3, 2.4, 12.93], [8.46, 12.91, 10.23], [0.3, 2.3, 4.91], [3.13, 9.06, 9.46], [10.9, 13.4, 13.07], [13.08, 8.06, 5.7], [11.15, 9.62, 8.65], [5.0, 1.97, 2.07], [8.28, 2.27, 1.81], [1.87, 13.94, 2.29], [2.54, 10.1, 12.68], [4.03, 4.06, 13.88], [7.88, 14.27, 13.72], [10.87, 6.31, 0.94], [3.23, 13.7, 12.09], [5.08, 14.48, 3.21], [5.3, 8.73, 10.24], [9.57, 3.03, 9.25], [12.02, 12.32, 6.74], [7.71, 9.56, 0.75], [3.54, 7.6, 6.11], [9.83, 6.15, 5.16], [8.26, 6.52, 9.47], [12.78, 1.94, 10.27], [3.79, 4.4, 4.52], [11.14, 2.52, 6.02], [11.83, 1.89, 0.88], [1.19, 7.27, 12.63], [5.43, 13.6, 8.73], [8.72, 4.61, 10.8], [10.16, 13.78, 6.86], [4.86, 9.52, 3.34], [6.89, 13.19, 2.39], [11.42, 7.64, 4.13]]}}, "density": {"method": "The volume that VASP's r²SCAN+rVV10 gave after the learned potential's quench.", "known_error": "It was about 4% under the measured density in 32 chalcogenide glasses and films.", "g_per_cm3": 4.21}, "thermal_conductivity": {"method": "Calculated by the harmonic theory of Allen and Feldman, in r²SCAN+rVV10 without spin, by our plane-wave PAW DFT code. That relaxed the cell's atoms again at its volume, to 0.003 eV/Å, and found its force constants by perturbation theory, at 300 eV and Γ. They were interpolated to 4×4×4 wavevectors. The long-ranged forces of the Born charges are left out in this cell, where the filled and empty levels at that k-point, which may be a defect's, lie within 0.5 eV, and the levels there are smeared by 0.05 eV. A mode's diffusivity sums its couplings to the others by the heat flux, and we gave that sum's delta function a Gaussian's standard deviation of 0.34 meV, which is four spacings of the lower half of the modes. The modes have Bose–Einstein statistics, and the structure is frozen at every temperature. Anharmonicity, the long free paths of sound waves, any electrons' heat and a film's interfaces are left out.", "known_error": "It usually reads low, and it failed its check on changes. For about 35 chalcogenide glasses and films at room temperature, it gave a median of about 0.75 of the measured value, and 0.6 to 1.15 for eight in ten. Most bulk selenides read about 0.7, as did Ge₂Sb₂Te₅, the best-measured film, while one laboratory's films and two Te-rich glasses mostly read high. It followed the changes among bulk Ge–Ga–Se glasses, but among like tellurides it did worse than assuming none. Other temperatures are unchecked, and many such glasses soften or crystallise below 600 K.", "at_300_k_w_per_m_k": 0.126, "along_x_y_and_z_at_300_k_w_per_m_k": [0.12, 0.134, 0.123], "by_temperature_w_per_m_k": {"100 K": 0.117, "150 K": 0.122, "200 K": 0.124, "250 K": 0.125, "300 K": 0.126, "400 K": 0.126, "500 K": 0.127, "600 K": 0.127}}, "run_times": ["r²SCAN+rVV10 relaxation, perturbation theory and Allen–Feldman sums in our DFT code (97 atoms): 1,019 s on 16 vCPUs (AMD EPYC)."]}